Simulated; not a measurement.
{"series": "A free film of polar orthorhombic (Pca2₁) ZrO2 with (101) faces, 8 layers of cations thick, at its crystal's own lattice, with 1 × (H2O taken up) on each face of the cell", "what_changes": "what cancels the polarisation's bound charge", "about": "These values are gathered from the members' own records, and the series may have further members that aren't given here. A pair of members is compared in the methods that have both. The methods disagree on it if two put it in opposite orders, each by more than any stated margin, and it's otherwise too close to tell if one is within that margin. Signs are counted likewise. A percentage is null where the mean size is within the margin. Agreement between methods doesn't show that they're right.", "quantities": [{"quantity": "the film's energy over the compound's usual crystal, against free H2O at 0 K, in meV per cation", "methods_and_checks": [{"for": ["nothing"], "about": "Single points, in VASP unless another code is named, on r²SCAN+rVV10 structures that the learned potential PET-MAD searched, at 0 K with static nuclei. One-shot HSE06 is HSE06's energy and levels on r²SCAN+rVV10's orbitals, without self-consistency. r²SCAN+rVV10's adsorption energies of water, with no vibrations, against 10 heats measured on oxides' powders: 39% off on average (our mark is 25%), and 10 are too large in size; the changes between them are 59% off (mark 50%), and 26 of 33 go the right way. This missed our marks. r²SCAN+rVV10's adsorption energies of water and ammonia, with no vibrations, against 6 from thermal desorption off single faces of TiO2 and MgO: 24% off on average (our mark is 25%), and 5 are too large in size; the changes between them are 40% off (mark 50%), and 6 of 6 go the right way. This met our marks. r²SCAN+rVV10's surface energies with water, against 7 measured on powders: 62% off on average (our mark is 25%), and 0 are too large in size; the changes between them are 92% off (mark 50%), and 13 of 17 go the right way. This missed our marks. A search with twice the effort, from another seed, found a lower form, by over 0.02 J/m², in 3 of 34 films with an ending or moved ions that keep their phase. The largest gain was 0.09 J/m², or 8% of their mean surface energy. The records give the forms so found, but a film with no such start may have missed as much."}, {"for": ["1 × (H⁺ taken off on the polarisation's positive face and H⁺ added on its negative one)"], "about": "Single points, in VASP unless another code is named, on r²SCAN+rVV10 structures that the learned potential PET-MAD searched, at 0 K with static nuclei. One-shot HSE06 is HSE06's energy and levels on r²SCAN+rVV10's orbitals, without self-consistency. It hasn't been checked against measurements. A search with twice the effort, from another seed, found a lower form, by over 0.02 J/m², in 3 of 34 films with an ending or moved ions that keep their phase. The largest gain was 0.09 J/m², or 8% of their mean surface energy. The records give the forms so found, but a film with no such start may have missed as much."}], "members": [{"member": "nothing", "note": "A film that we count as having left this phase is 0.19 J/m² lower in r²SCAN+rVV10. Its faces have over 11 μC/cm² of uncancelled charge. Any faces with which it leaves its phase are passed over, so its faces needn't be those that it has at other thicknesses. The bare film that its change counts from is only metastable, 0.24 J/m² over one that has left the phase, in r²SCAN+rVV10.", "r²SCAN+rVV10": 382.7, "r²SCAN": 339.5, "PBEsol": 318.6, "LDA": 333.7, "one-shot HSE06": 322.3}, {"member": "1 × (H⁺ taken off on the polarisation's positive face and H⁺ added on its negative one)", "note": "The bare film that its change counts from is only metastable, 0.24 J/m² over one that has left the phase, in r²SCAN+rVV10.", "r²SCAN+rVV10": 329.1, "r²SCAN": 295.6, "PBEsol": 285.5, "LDA": 297.1, "one-shot HSE06": 302.6}], "agreement": {"margin": 3.0, "all methods": {"on_each_member's_sign": {"agree": 2, "disagree": 0}, "on_each_pair's_order": {"agree": 1, "disagree": 0}}, "r²SCAN against r²SCAN+rVV10": {"on_each_member's_sign": {"agree": 2, "disagree": 0}, "on_each_pair's_order": {"agree": 1, "disagree": 0}, "mean_difference": -38.3, "mean_absolute_difference_as_percent_of_the_mean_size": 10.8, "mean_absolute_difference_in_changes_between_members_as_percent_of_their_mean_size": 18.1}, "PBEsol against r²SCAN+rVV10": {"on_each_member's_sign": {"agree": 2, "disagree": 0}, "on_each_pair's_order": {"agree": 1, "disagree": 0}, "mean_difference": -53.8, "mean_absolute_difference_as_percent_of_the_mean_size": 15.1, "mean_absolute_difference_in_changes_between_members_as_percent_of_their_mean_size": 38.2}, "LDA against r²SCAN+rVV10": {"on_each_member's_sign": {"agree": 2, "disagree": 0}, "on_each_pair's_order": {"agree": 1, "disagree": 0}, "mean_difference": -40.5, "mean_absolute_difference_as_percent_of_the_mean_size": 11.4, "mean_absolute_difference_in_changes_between_members_as_percent_of_their_mean_size": 31.7}, "one-shot HSE06 against r²SCAN+rVV10": {"on_each_member's_sign": {"agree": 2, "disagree": 0}, "on_each_pair's_order": {"agree": 1, "disagree": 0}, "mean_difference": -43.4, "mean_absolute_difference_as_percent_of_the_mean_size": 12.2, "mean_absolute_difference_in_changes_between_members_as_percent_of_their_mean_size": 63.2}}}, {"quantity": "the film's gap, in eV", "methods_and_checks": ["Single points, in VASP unless another code is named, on r²SCAN+rVV10 structures that the learned potential PET-MAD searched, at 0 K with static nuclei. One-shot HSE06 is HSE06's energy and levels on r²SCAN+rVV10's orbitals, without self-consistency. The crystals' ionisation energies in HSE06, one-shot or self-consistent, against 9 from photoemission on oxides and GaN: 7% off on average (our mark is 10%), and 3 are too large in size; the changes between them are 71% off (mark 50%), and 24 of 27 go the right way. This missed our marks. A search with twice the effort, from another seed, found a lower form, by over 0.02 J/m², in 3 of 34 films with an ending or moved ions that keep their phase. The largest gain was 0.09 J/m², or 8% of their mean surface energy. The records give the forms so found, but a film with no such start may have missed as much. With hydrogen on the faces, the levels depend on which of several nearly tied arrangements is lowest. In 33 of our first 94 watered films with several forms, those within 0.1 eV of each other differed by over 0.5 eV in the vacuum's step, and by up to 1.9 eV, or 30% of an ionisation energy. One-shot gaps are wider than self-consistent ones by 10% in TiO2, 32% in CeO2, and within 5% of them in our other compounds that had both."], "members": [{"member": "nothing", "note": "A film that we count as having left this phase is 0.19 J/m² lower in r²SCAN+rVV10. Its faces have over 11 μC/cm² of uncancelled charge. Any faces with which it leaves its phase are passed over, so its faces needn't be those that it has at other thicknesses. The bare film that its change counts from is only metastable, 0.24 J/m² over one that has left the phase, in r²SCAN+rVV10.", "r²SCAN+rVV10": 3.08, "one-shot HSE06": 4.31}, {"member": "1 × (H⁺ taken off on the polarisation's positive face and H⁺ added on its negative one)", "note": "The bare film that its change counts from is only metastable, 0.24 J/m² over one that has left the phase, in r²SCAN+rVV10.", "r²SCAN+rVV10": 4.2, "one-shot HSE06": 5.38}], "agreement": {"margin": 0.05, "one-shot HSE06 against r²SCAN+rVV10": {"on_each_member's_sign": {"agree": 2, "disagree": 0}, "on_each_pair's_order": {"agree": 1, "disagree": 0}, "mean_difference": 1.2, "mean_absolute_difference_as_percent_of_the_mean_size": 33.1, "mean_absolute_difference_in_changes_between_members_as_percent_of_their_mean_size": 4.5}}}, {"quantity": "the vacuum's level beside the polarisation's negative face, over that beside its positive one, in eV", "methods_and_checks": ["Single points, in VASP unless another code is named, on r²SCAN+rVV10 structures that the learned potential PET-MAD searched, at 0 K with static nuclei. One-shot HSE06 is HSE06's energy and levels on r²SCAN+rVV10's orbitals, without self-consistency. It hasn't been checked against measurements. A search with twice the effort, from another seed, found a lower form, by over 0.02 J/m², in 3 of 34 films with an ending or moved ions that keep their phase. The largest gain was 0.09 J/m², or 8% of their mean surface energy. The records give the forms so found, but a film with no such start may have missed as much. With hydrogen on the faces, the levels depend on which of several nearly tied arrangements is lowest. In 33 of our first 94 watered films with several forms, those within 0.1 eV of each other differed by over 0.5 eV in the vacuum's step, and by up to 1.9 eV, or 30% of an ionisation energy."], "members": [{"member": "nothing", "note": "A film that we count as having left this phase is 0.19 J/m² lower in r²SCAN+rVV10. Its faces have over 11 μC/cm² of uncancelled charge. Any faces with which it leaves its phase are passed over, so its faces needn't be those that it has at other thicknesses. The bare film that its change counts from is only metastable, 0.24 J/m² over one that has left the phase, in r²SCAN+rVV10.", "r²SCAN+rVV10": 1.61, "r²SCAN": 1.61, "PBEsol": 1.45, "LDA": 1.45}, {"member": "1 × (H⁺ taken off on the polarisation's positive face and H⁺ added on its negative one)", "note": "The bare film that its change counts from is only metastable, 0.24 J/m² over one that has left the phase, in r²SCAN+rVV10.", "r²SCAN+rVV10": 0.43, "r²SCAN": 0.44, "PBEsol": 0.39, "LDA": 0.37}], "agreement": {"margin": 0.05, "all methods": {"on_each_member's_sign": {"agree": 2, "disagree": 0}, "on_each_pair's_order": {"agree": 1, "disagree": 0}}, "r²SCAN against r²SCAN+rVV10": {"on_each_member's_sign": {"agree": 2, "disagree": 0}, "on_each_pair's_order": {"agree": 1, "disagree": 0}, "mean_difference": 0.005, "mean_absolute_difference_as_percent_of_the_mean_size": 0.5, "mean_absolute_difference_in_changes_between_members_as_percent_of_their_mean_size": 0.8}, "PBEsol against r²SCAN+rVV10": {"on_each_member's_sign": {"agree": 2, "disagree": 0}, "on_each_pair's_order": {"agree": 1, "disagree": 0}, "mean_difference": -0.1, "mean_absolute_difference_as_percent_of_the_mean_size": 9.8, "mean_absolute_difference_in_changes_between_members_as_percent_of_their_mean_size": 10.2}, "LDA against r²SCAN+rVV10": {"on_each_member's_sign": {"agree": 2, "disagree": 0}, "on_each_pair's_order": {"agree": 1, "disagree": 0}, "mean_difference": -0.11, "mean_absolute_difference_as_percent_of_the_mean_size": 10.8, "mean_absolute_difference_in_changes_between_members_as_percent_of_their_mean_size": 8.5}}}, {"quantity": "the polar shift in the film's middle, as a percentage of the crystal's", "methods_and_checks": ["Single points, in VASP unless another code is named, on r²SCAN+rVV10 structures that the learned potential PET-MAD searched, at 0 K with static nuclei. One-shot HSE06 is HSE06's energy and levels on r²SCAN+rVV10's orbitals, without self-consistency. It hasn't been checked against measurements. A search with twice the effort, from another seed, found a lower form, by over 0.02 J/m², in 3 of 34 films with an ending or moved ions that keep their phase. The largest gain was 0.09 J/m², or 8% of their mean surface energy. The records give the forms so found, but a film with no such start may have missed as much. With hydrogen on the faces, the levels depend on which of several nearly tied arrangements is lowest. In 33 of our first 94 watered films with several forms, those within 0.1 eV of each other differed by over 0.5 eV in the vacuum's step, and by up to 1.9 eV, or 30% of an ionisation energy."], "members": [{"member": "nothing", "note": "A film that we count as having left this phase is 0.19 J/m² lower in r²SCAN+rVV10. Its faces have over 11 μC/cm² of uncancelled charge. Any faces with which it leaves its phase are passed over, so its faces needn't be those that it has at other thicknesses. The bare film that its change counts from is only metastable, 0.24 J/m² over one that has left the phase, in r²SCAN+rVV10.", "r²SCAN+rVV10": 48.0}, {"member": "1 × (H⁺ taken off on the polarisation's positive face and H⁺ added on its negative one)", "note": "The bare film that its change counts from is only metastable, 0.24 J/m² over one that has left the phase, in r²SCAN+rVV10.", "r²SCAN+rVV10": 113.0}]}]}